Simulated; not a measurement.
{"formula": "YIr2Ge2", "space_group": "I4/mmm", "property": "electric field gradients and quadrupole couplings", "method": {"name": "r²SCAN", "program": "dft", "known_error": "These runs use's own PAW data, which differ from the ground state's."}, "notes": ["The gradients are for atoms at rest. Vzz is the tensor's principal value of largest size. A coupling is the size of eQVzz/h, for the isotope's tabulated quadrupole moment Q (Stone, IAEA, INDC(NDS)-0833, 2021).", "Spin–orbit coupling is left out, which can move the gradients at and beside Ir. In our tests it moved some heavy elements' by next to nothing, and Bi's in Bi₂Se₃ by over half."], "caution": "Some of these results are doubtful; see the notes after them.", "values": {"sites": {"Y": {"Vzz_1e21_V_per_m2": -4.0, "asymmetry": 0.0}, "Ir": {"Vzz_1e21_V_per_m2": -3.9, "asymmetry": 0.0, "Vzz_axis": "along c", "isotope": "191Ir", "quadrupole_coupling_size_MHz": 77.0, "highest_NQR_line_MHz": 38.5}, "Ge": {"Vzz_1e21_V_per_m2": 2.73, "asymmetry": 0.0, "isotope": "73Ge", "quadrupole_coupling_size_MHz": 12.9, "highest_NQR_line_MHz": 2.16}}}, "structure": {"cell": {"a": 4.135, "c": 10.256}, "sites": [["Y", "2a", 0, 0, 0], ["Ir", "4d", 0, 0.5, 0.25], ["Ge", "4e", 0, 0, 0.3787]], "relaxed_in": "r²SCAN", "starting_structure": "a calculated one from the Alexandria database"}, "ground_state": {"method": "r²SCAN", "program": "dft", "energy_above_hull_meV_per_atom": 12, "magnetic_order": "none"}, "notes_on_the_results": {"notes": ["By Löwdin's projections in the DFT code, Ir's d orbitals hold 8.10 electrons, and dxy + dx²−y² − (dxz + dyz)/2 − dz² is −0.14, with z along the axis of Vzz. These counts move charge from anions to cations, so they compare only between sites with like neighbours, and to about 0.03 electron. A positive imbalance makes Vzz more positive, but uneven p orbitals, which aren't counted, often outweigh it.", "The gradient at Ir is less sure than the known error says.", "At Y and Ge, a coarser mesh of k-points may change the gradient by up to a quarter, or by 0.04 × 10²¹ V/m² where it is small."]}, "run_times": {"this_property": ["r²SCAN single point with electric field gradients (5 atoms, 4,608 k-points): 54 s on 4 vCPUs (Intel Xeon).", "r²SCAN single point with electric field gradients on a coarser k-mesh as a check (5 atoms, 2,025 k-points): 13 s on 4 vCPUs (Intel Xeon).", "r²SCAN single point (5 atoms, 972 k-points): 13 s on 4 vCPUs (AMD EPYC).", "Together these used 5.3 vCPU-minutes."]}}